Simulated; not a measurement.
{"formula": "BaLa2MgCo", "space_group": "P4/mmm", "property": "relaxed structure and formation energy", "method": {"name": "r²SCAN", "program": "dft", "known_error": "On alloys and other crystals with few anions or none in our tests, it missed measured formation enthalpies by 0.05 eV per atom and volumes by 1.5% on average. Its competing phases and elements may have used any of our builds. Put on one zero, their energies agreed within 0.13 meV per atom in nine of ten, but about one magnetic run in fifty ended in another state."}, "notes": ["A learned potential took the relaxation's first steps, and DFT finished it. No distortion of lower symmetry was looked for, except any that an order of spins or orbitals brings, so the crystal may be unstable against one.", "The hull is built from a list of measured and predicted phases of these elements, in the same method. Most of those were relaxed by a learned potential and then loosely by DFT, which in a few left the potential's cell as it was.", "In our tests the cohesive energies of 22 transition metals missed by 0.4 eV per atom on average, and a compound carries its elements' errors in proportion.", "The states at the Fermi level are averaged over about 0.1 eV.", "Our list of phases has no other structure of this formula, so none was compared.", "r²SCAN puts the magnetic metals Cr, Fe and Co too low in energy beside many of their compounds, so one that has been made can seem unstable, most of all where that element is among its competing phases. In our tests, the formation energies of CoSb, Co₂P, Zr₂Co, HfCo₂, FeGe, FeSi and Cr₃Si lay about 0.1 to 0.2 eV per atom above measured ones, but those of Pt's alloys with Cr or Fe (CrPt₃, FePt, FePt₃ and Fe₃Pt) lay about as far below."], "structure": {"cell": {"a": 5.403, "c": 5.489}, "sites": [["Ba", "1a", 0, 0, 0], ["La", "2e", 0, 0.5, 0.5], ["Mg", "1c", 0.5, 0.5, 0], ["Co", "1d", 0.5, 0.5, 0.5]], "relaxed_in": "r²SCAN", "before_relaxation": {"source": "a calculated one from the Alexandria database", "space_group": "P4/mmm", "cell": {"a": 5.427, "c": 5.496}, "sites": [["Ba", "1a", 0, 0, 0], ["La", "2e", 0, 0.5, 0.5], ["Mg", "1c", 0.5, 0.5, 0], ["Co", "1d", 0.5, 0.5, 0.5]]}}, "values": {"formation_energy_eV_per_atom": 0.044, "energy_above_hull_meV_per_atom": 122, "cohesive_energy_eV_per_atom": 3.22, "band_gap_eV": 0.0, "states_at_fermi_level_per_eV_per_atom": 0.78, "unenhanced_sommerfeld_coefficient_mJ_per_K2_per_mol_of_atoms": 1.84, "density_g_per_cm3": 5.16, "volume_Å3_per_atom": 32.05, "magnetic_order": "none", "dimensions_of_bonding": 3, "is_polar": false, "nearest_neighbours_Å": {"La–Co": 2.7, "Mg–Co": 2.74, "Ba–Mg": 3.82}, "neighbours": {"Ba": "4 Mg at 3.82 Å and 8 La at 3.85 Å [cuboctahedron]", "La": "2 Co at 2.70 Å (180° apart), 4 La at 3.82 Å, 4 Ba at 3.85 Å and 4 Mg at 3.85 Å", "Mg": "2 Co at 2.74 Å (180° apart) and 4 Ba at 3.82 Å", "Co": "4 La at 2.70 Å and 2 Mg at 2.74 Å"}, "lowest_mixture_of_other_formulas": [{"formula": "LaCo", "space_group": "P6_3/mmc", "share_of_atoms": 0.4, "formation_energy_eV_per_atom": -0.07, "structure_is_from": "our own calculations"}, {"formula": "LaMg", "space_group": "Pm-3m", "share_of_atoms": 0.4, "formation_energy_eV_per_atom": -0.125, "structure_is_from": "the Materials Project"}, {"formula": "Ba", "share_of_atoms": 0.2}], "energy_above_that_mixture_meV_per_atom": 122}, "notes_on_the_results": {"notes": ["The formation energy is relative to bcc Ba, double hcp La, hcp Mg and ferromagnetic fcc Co (lower in r²SCAN than its usual form).", "No lower state came from starting with parallel or opposed spins. The first, coarse run had moments, which died in the relaxation."]}, "run_times": {"relaxation_and_ground_state": ["The learned potential PET-OMat, first guess at the structure, which DFT may not use (5 atoms): 6 s on 4 vCPUs (AMD EPYC).", "r²SCAN single point, 11 runs: from 5 s (5 atoms, 54 k-points, spin-polarised) to 30 s (10 atoms, 144 k-points, spin-polarised, light settings) on 4 vCPUs (AMD EPYC), summing to 2.7 min.", "r²SCAN relaxation, 2 runs (5 atoms, 250 k-points, spin-polarised, 3 steps): 9 to 13 s each on 16 vCPUs (AMD EPYC).", "r²SCAN single point with band energies (5 atoms, 250 k-points, bands at 153 k-points): 19 s on 4 vCPUs (AMD EPYC).", "Together these used 18 vCPU-minutes."]}}